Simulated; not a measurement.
{"formula": "SnVF2", "space_group": "C2/m", "property": "orbital make-up of the electronic states", "method": {"name": "r²SCAN+U+rVV10 (U = 1 eV on V), with Löwdin's projections of the states", "program": "our DFT code", "known_error": "In our tests on eleven compounds of Cr to Ni, VASP's U, which acts on other orbitals than our DFT code's, gave the d states 1 to 9 points more of the valence edge, in one made the lowest empty state another band's, and moved the d states' centre up by up to 0.4 eV and the anion's p down by up to 0.6 in the five where those were compared, while another choice of orbitals often changes a share by 10 to 60% of itself."}, "notes": ["Our DFT code projects the states on free atoms' orbitals, made orthogonal by Löwdin's method, and our own script averages over energy, so counts and shares are approximate.", "A shell's centre is the mean energy of the middle 80% of its filled states, over all its element's atoms, and its marks are the means around their 10% and 90% points. Its count includes its share of the bonds, so a formally empty shell has one too.", "What a shell has below the lowest energy that is counted, as in the 2s bands of N, O and F, is left out, so its count can be short.", "Energies are from the Fermi level, and states are counted down to −12 eV, or −17 for Sn 5s. A shell may have gaps between its marks, so its centre is a mean and needn't be a level. Weight in a distant band can pull a mark far out, and the centre too.", "The U lowers the filled states of the shell that it acts on and raises the empty ones, so these figures depend on its size.", "Densities of states are of both spins, and are converged to about 5%, except beside narrow peaks and in dips. Those at the Fermi level are averaged over about 0.1 eV, so beside a steep edge they take in its tail.", "The rest of the states lies in shells that aren't named, such as most elements' outer s, or in no orbital, as between the atoms. Most metals' empty p shells aren't projected on, so their neighbours' counts and shares take in part of that weight.", "These states are calculated without spin–orbit coupling, which would split Sn 5p.", "The remaining notes are on the crystal's structure and ground state.", "A non-collinear magnetic order, of which none was calculated, may be lower.", "r²SCAN+U+rVV10 can choose the wrong magnetic order, or give one to a crystal that really has none.", "With a U, an order of the d orbitals can distort a crystal far more than it really does."], "caution": "The crystal's structure or ground state is in some doubt; see the notes after the results.", "structure": {"cell": {"a": 5.451, "b": 3.22, "c": 8.767, "beta": 102.74}, "sites": [["Sn", "2a", 0, 0, 0], ["V", "2d", 0, 0.5, 0.5], ["F", "4i", 0.2036, 0, 0.6148]], "relaxed_in": "r²SCAN+U+rVV10 (U = 1 eV on V)", "starting_structure": "a calculated one from the Alexandria database"}, "values": {"filled_shells": {"Sn 5s": {"electrons_per_atom": 1.7, "centre_eV": -6.63, "lower_mark_eV": -9.7, "upper_mark_eV": -2.4}, "Sn 5p": {"electrons_per_atom": 2.3, "centre_eV": -2.65, "lower_mark_eV": -8.0, "upper_mark_eV": -0.4}, "V 3d": {"electrons_per_atom": 3.4, "centre_eV": -1.97, "lower_mark_eV": -7.9, "upper_mark_eV": -1.1}, "F 2p": {"electrons_per_atom": 5.6, "centre_eV": -7.57, "lower_mark_eV": -8.5, "upper_mark_eV": -6.6}}, "states_at_the_fermi_level_per_eV_per_atom": 0.17, "mean_states_per_eV_per_atom_in_ranges_from_the_fermi_level": {"−1.5 to 0 eV": 0.65, "−0.3 to 0 eV": 0.17, "0 to 0.3 eV": 0.16, "0 to 1.5 eV": 0.19}, "shares_at_the_fermi_level_percent": {"Sn 5p": 83, "Sn 5s": 11, "V 3d": 2, "F 2p": 1, "the rest": 3}, "states_at_the_fermi_level_per_eV_per_atom_of_its_element": {"Sn 5s": 0.072, "Sn 5p": 0.55, "V 3d": 0.011, "F 2p": 0.003}}, "ground_state": {"method": "r²SCAN+U+rVV10", "program": "our DFT code", "energy_above_hull_meV_per_atom": 268, "magnetic_order": "antiferromagnetic"}, "notes_on_the_results": {"notes": ["Within 1.5 eV of the Fermi level the density of states, per eV and atom and averaged over about 0.1 eV, is highest (2.36) at −1.30 eV. It stays above half of that from −1.43 to −1.12 eV. Within 1.5 eV of the Fermi level it is lowest (0.15) at +0.05 eV.", "The remaining notes are on the crystal's structure and ground state.", "The crystal's relaxation began in space group R-3m with 4 atoms in the primitive cell, and didn't keep that symmetry.", "The electrons with a U may settle in several states, and this is the lowest that a search found in this cell.", "The crystal comes out as a metal with its U, which suits insulators: a U favours moments, and an order of charges or orbitals that would open a gap can be missed."]}, "run_times": {"this_property": ["Our DFT code, r²SCAN+U+rVV10 single point with density of states (8 atoms, 847 k-points, 5,292-point k-mesh for the density of states, spin-polarised): 2.0 min on 16 vCPUs (AMD EPYC)."]}}